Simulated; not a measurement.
{"formula": "CoPt2Se6", "space_group": "C2/m", "property": "plasma frequency and Fermi velocity", "method": {"name": "r²SCAN+rVV10", "program": "The DFT code and BoltzTraP2 26.3.1", "known_error": "In our tests on 28 metals, its plasma frequencies missed the measured ones by 13% in the median and were mostly too high, most of all in the magnets Fe and FeSn, at 1.7 and 2.6 times the measured."}, "notes": ["BoltzTraP2 interpolated the bands from 295 irreducible k-points. The sums over the Fermi surface are at 300 K, without spin–orbit coupling. The plasma frequency is Drude's, unscreened. All electrons are taken to have one mean free path λ, which isn't calculated. Correlations that make electrons heavier are left out."], "values": {"plasma_frequency_eV": 2.18, "rms_fermi_velocity_1e5_m_per_s": 3.37, "resistivity_times_mean_free_path_1e-16_ohm_m2": 38.2, "lowest_plasma_frequency_eV": 1.5, "highest_plasma_frequency_eV": 2.71, "resistivity_times_mean_free_path_along_best_axis_1e-16_ohm_m2": 26.8, "resistivity_times_mean_free_path_along_worst_axis_1e-16_ohm_m2": 70.8}, "structure": {"cell": {"a": 11.112, "b": 3.645, "c": 10.197, "beta": 114.15}, "sites": [["Co", "2a", 0, 0, 0], ["Pt", "4i", 0.3371, 0, 0.6711], ["Se", "4i", 0.0035, 0, 0.7695], ["Se", "4i", 0.331, 0, 0.4217], ["Se", "4i", 0.3477, 0, 0.9195]], "relaxed_in": "r²SCAN+rVV10", "starting_structure": "a calculated one from the Alexandria database"}, "ground_state": {"method": "r²SCAN+rVV10", "program": "dft", "energy_above_hull_meV_per_atom": 49, "magnetic_order": "none"}, "notes_on_the_results": {"notes": ["The plasma frequency is 2.71 eV along b, 2.18 at 14° from the normal to the ab plane and 1.50 at 14° from a, with a root mean square of 2.18. On their own k-mesh, these sums have 0.34 states per eV and atom at the Fermi level.", "The resistivity times λ is 26.8 × 10⁻¹⁶ Ω m² along b, 37.0 at 16° from the normal to the ab plane and 70.8 at 16° from a, with a harmonic mean of 38.2."]}, "run_times": {"this_property": ["r²SCAN+rVV10 single point with band energies, 3 runs (9 atoms, 288 k-points): from 13 s (bands at 125 k-points) to 19 s (bands at 295 k-points) on 16 vCPUs (AMD EPYC), summing to 49 s.", "BoltzTraP2, band interpolation and Boltzmann transport, 2 runs (9 atoms, 5 bands): 2 s (125 irreducible k-points) and 2 s (295 irreducible k-points) on 4 vCPUs (AMD EPYC).", "Together these used 13 vCPU-minutes."]}}